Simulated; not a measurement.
{"formula": "SrIr2As2", "space_group": "I4/mmm", "property": "shifts of the vibrations at Γ with pressure", "method": {"name": "harmonic modes at Γ, from force constants by perturbation theory in r²SCAN, in cells with 2% less and more volume, with the shape and atoms relaxed", "program": "The DFT code, with our own scripts for the modes and their slopes", "known_error": "In our only test on a metal, Sb, the slope was nearly twice the measured one, while in 14 insulators without moments, half of 62 measured slopes, all under 10 cm⁻¹ per GPa, were met within 0.4."}, "notes": ["A Grüneisen parameter is −d ln ν/d ln V, and a slope is that times the frequency over the bulk modulus, both at zero pressure and 0 K.", "In our tests, two codes' Grüneisen parameters differed by up to 0.15 for lines above 170 cm⁻¹, and mostly by up to 0.4 for those from 90 to 150, and none under 90 was compared. For a line near 90 cm⁻¹ that pressure softens fast, they were −5.9 and −4.4.", "In our tests on 20 non-magnetic metals in r²SCAN, 1.5 times the k-points along each axis changed the highest line's Grüneisen parameter by 3% or less in 18, and by 10 and 14% in the other two.", "The k-points can move a metal's low modes far: in our tests a denser mesh raised one by half in one metal, and made a large imaginary one real in another.", "Wavevectors q are in the reciprocal axes of the conventional cell.", "The values leave out spin–orbit coupling."], "caution": "Some of these results are doubtful; see the notes after them.", "values": {"highest_mode_slope_cm-1_per_GPa": 2.8, "highest_mode_gruneisen_parameter": 0.96, "least_gruneisen_parameter_of_modes_from_50_cm-1": 0.69, "modes": [{"frequency_cm-1": 85, "symmetry": "Eu", "allowed_in": "infrared", "gruneisen_parameter": 3.2, "slope_cm-1_per_GPa": 3.0, "kinetic_energy_and_motion": "Sr 83%, Ir 17%"}, {"frequency_cm-1": 94, "symmetry": "A2u", "allowed_in": "infrared", "gruneisen_parameter": 4.0, "slope_cm-1_per_GPa": 4.0, "kinetic_energy_and_motion": "Sr 85%"}, {"frequency_cm-1": 103, "symmetry": "Eg", "allowed_in": "Raman", "gruneisen_parameter": 1.2, "slope_cm-1_per_GPa": 1.4, "kinetic_energy_and_motion": "As 54%, Ir 46%"}, {"frequency_cm-1": 105, "symmetry": "B1g", "allowed_in": "Raman", "gruneisen_parameter": 0.8, "slope_cm-1_per_GPa": 1.0, "kinetic_energy_and_motion": "Ir 100%"}, {"frequency_cm-1": 210, "symmetry": "Eu", "allowed_in": "infrared", "gruneisen_parameter": 1.01, "slope_cm-1_per_GPa": 2.3, "kinetic_energy_and_motion": "As 76%, Ir 22%; stretches Ir–As"}, {"frequency_cm-1": 217, "symmetry": "Eg", "allowed_in": "Raman", "gruneisen_parameter": 1.16, "slope_cm-1_per_GPa": 2.8, "kinetic_energy_and_motion": "Ir 54%, As 46%; stretches Ir–As"}, {"frequency_cm-1": 224, "symmetry": "A2u", "allowed_in": "infrared", "gruneisen_parameter": 0.69, "slope_cm-1_per_GPa": 1.7, "kinetic_energy_and_motion": "As 75%, Ir 24%; stretches Ir–As"}, {"frequency_cm-1": 266, "symmetry": "A1g", "allowed_in": "Raman", "gruneisen_parameter": 0.96, "slope_cm-1_per_GPa": 2.8, "kinetic_energy_and_motion": "As 100%; stretches Ir–As"}], "bulk_modulus_GPa": 92, "percent_change_of_axes_for_1_percent_of_volume": {"a": 0.18, "c": 0.64}}, "structure": {"cell": {"a": 4.056, "c": 12.282}, "sites": [["Sr", "2a", 0, 0, 0], ["Ir", "4d", 0, 0.5, 0.25], ["As", "4e", 0, 0, 0.3634]], "relaxed_in": "r²SCAN", "starting_structure": "a calculated one from the Materials Cloud three-dimensional crystals database, as copied in the data set Massive Atomic Diversity"}, "ground_state": {"method": "r²SCAN", "program": "dft", "energy_above_hull_meV_per_atom": 29, "magnetic_order": "none"}, "notes_on_the_results": {"notes": ["If it's really a metal, free electrons largely hide the infrared lines.", "Its harmonic spectrum, by frozen waves, has a mode of 15i cm⁻¹ at q = (1/4, 1/4, 0), so the crystal may distort at 0 K, and all of this is for the undistorted structure.", "The remaining notes are on the crystal's structure and ground state.", "The crystal lies 29 meV per atom above another structure of this formula, one built by analogy with a form of SrIr₂P₂, in space group P3_221."]}, "run_times": {"this_property": ["r²SCAN relaxation in a fixed cell, 5 runs (5 atoms, 864 k-points): from 12 s (1 step) to 17 s (3 steps) on 4 vCPUs (AMD EPYC), summing to 76 s.", "r²SCAN DFPT Γ-point phonons with their ground state, 3 runs (5 atoms, 864 k-points): 2.1 to 2.4 min each on 16 vCPUs (AMD EPYC), summing to 6.9 min.", "Together these used 1.9 vCPU-hours."]}}